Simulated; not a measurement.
{"formula": "CsHg3Br7", "space_group": "C2/m", "property": "Bader charges", "method": {"name": "r²SCAN+rVV10, with Bader's analysis of the density", "program": "our DFT code", "known_error": "In our tests on over 100 crystals, our DFT code's and VASP's mean charges of an element differed by 0.01 e in the median, and by about 0.3 e at most, in perchlorates, where our DFT code's match a calculation with all the electrons."}, "notes": ["Sites are numbered by element in the order of the structure's list, and are given only where an element's atoms differ by 0.05 e or more.", "A Bader charge is not an oxidation state: in a salt it's usually smaller, and in an alloy it also counts how the atoms share the space.", "Our own script averages the atoms' charges, and gives any maximum of the density on a bond between two like atoms of a non-metal or metalloid to those atoms.", "The values leave out spin–orbit coupling.", "The remaining notes are on the crystal's structure and ground state.", "The gap of a halide in r²SCAN+rVV10 is typically 25 to 35% too narrow, by our tests."], "caution": "The crystal's structure or ground state is in some doubt; see the notes after the results.", "values": {"mean_charges_e": {"Cs": 0.85, "Hg": 0.72, "Br": -0.43}, "charges_of_unlike_sites_e": {"Br1": -0.62, "Br2": -0.38, "Br3": -0.41}, "mean_basin_volumes_Å3": {"Cs": 38.2, "Hg": 24.0, "Br": 35.2}}, "structure": {"cell": {"a": 9.258, "b": 11.237, "c": 6.863, "beta": 93.03}, "sites": [["Cs", "2a", 0, 0, 0], ["Hg", "2b", 0, 0.5, 0], ["Hg", "4h", 0, 0.2658, 0.5], ["Br", "2c", 0, 0, 0.5], ["Br", "4i", 0.3462, 0, 0.2839], ["Br", "8j", 0.1667, 0.2885, 0.2261]], "relaxed_in": "r²SCAN+rVV10", "starting_structure": "a calculated one from the Alexandria database"}, "ground_state": {"method": "r²SCAN+rVV10", "program": "our DFT code", "energy_above_hull_meV_per_atom": 23, "magnetic_order": "none"}, "notes_on_the_results": {"notes": ["The remaining notes are on the crystal's structure and ground state.", "The crystal's relaxation moved far from the starting structure.", "The crystal's strongest bonds, judged by their lengths, formed layers before its relaxation, and now form a three-dimensional network."]}, "run_times": {"this_property": ["Our DFT code, r²SCAN+rVV10 single point with Bader charges (11 atoms, 120 k-points): 17 s on 16 vCPUs (Intel Xeon)."]}}